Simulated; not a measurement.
{"formula": "Rb3Sb2Br9", "space_group": "P2_1/c", "property": "effective masses", "method": {"name": "r²SCAN+rVV10 without spin–orbit coupling or phonons, as the bare bands' conductivity masses, averaged over each edge's carriers at 300 K", "program": "The DFT code and BoltzTraP2 26.3.1", "known_error": "In our tests against HSE06 with spin–orbit coupling, r²SCAN's mean masses were 8% off for the electrons of 12 semiconductors and 13% off for the holes of nine, which were mostly too light."}, "notes": ["A carrier's mass is the harmonic mean over directions.", "The distance to the next band is the least at one k-point, among the states within 0.1 eV of the edge.", "Spin–orbit coupling on its heavy atoms can change the masses markedly.", "Coordinates of k are in the reciprocal axes of the conventional cell.", "The remaining notes are on the crystal's structure and ground state.", "The gap of a halide in r²SCAN+rVV10 is typically 25 to 35% too narrow, by our tests.", "With spin–orbit coupling a gap in r²SCAN+rVV10 is usually too narrow, so it needn't be nearer the real one than the gap without."], "caution": "Some of these results are doubtful; see the notes after them.", "values": {"electron_mass_mₑ": 0.85, "electron_masses_by_direction_mₑ": {"at 19° from the normal to the bc plane": 0.66, "at 19° from c": 0.9, "along b": 1.1}, "electron_density_of_states_mass_mₑ": 2.0, "effective_density_of_conduction_states_at_300_K_per_cm3": 6.9e+19, "conduction_bottom_at": "near k = (0.22, 0.23, −0.48)", "distance_to_the_next_conduction_band_eV": 0.01, "hole_mass_mₑ": 1.2, "hole_masses_by_direction_mₑ": {"at 4° from the normal to the ab plane": 0.68, "along b": 1.8, "at 4° from a": 2.2}, "hole_density_of_states_mass_mₑ": 1.5, "effective_density_of_valence_states_at_300_K_per_cm3": 4.6e+19, "valence_top_at": "Γ", "distance_to_the_next_valence_band_eV": 0.0}, "structure": {"cell": {"a": 13.601, "b": 7.556, "c": 23.527, "beta": 124.83}, "sites": [["Rb", "4e", 0.0469, 0.0262, 0.3969], ["Rb", "4e", 0.3062, 0.5216, 0.7758], ["Rb", "4e", 0.38, 0.0182, 0.0639], ["Sb", "4e", 0.1761, 0.5071, 0.3429], ["Sb", "4e", 0.3179, 0.5065, 0.1547], ["Br", "4e", 0.0529, 0.6781, 0.7563], ["Br", "4e", 0.0935, 0.5642, 0.4204], ["Br", "4e", 0.1427, 0.1987, 0.5588], ["Br", "4e", 0.1841, 0.7009, 0.6086], ["Br", "4e", 0.2428, 0.0735, 0.7465], ["Br", "4e", 0.2942, 0.2148, 0.4132], ["Br", "4e", 0.3711, 0.7068, 0.4227], ["Br", "4e", 0.4028, 0.5566, 0.0774], ["Br", "4e", 0.477, 0.1942, 0.2207]], "relaxed_in": "r²SCAN+rVV10", "starting_structure": "a calculated one from the Materials Project"}, "ground_state": {"method": "r²SCAN+rVV10", "program": "dft", "energy_above_hull_meV_per_atom": 0, "magnetic_order": "none"}, "notes_on_the_results": {"notes": ["With spin–orbit coupling the conduction bottom is at Γ, so the electrons' masses may differ from these.", "The remaining notes are on the crystal's structure and ground state.", "The ground state's band edges weren't searched for again with spin–orbit coupling, so its gap with that may be too wide."]}, "run_times": {"this_property": ["r²SCAN+rVV10 single point with band energies, 7 runs (56 atoms, 6 k-points): from 8 s (bands at 1 k-point) to 9.8 min (bands at 320 k-points) on 16 vCPUs, summing to 34 min.", "BoltzTraP2, band interpolation and Boltzmann transport (56 atoms, 14 bands, 581 irreducible k-points): 6 s on 4 vCPUs (AMD EPYC).", "Together these used 9.0 vCPU-hours."]}}